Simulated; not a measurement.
{"formula": "InAs", "space_group": "F-43m", "property": "electronic permittivity and Born charges", "method": {"name": "HSE06 perturbation theory, with the ions held, on the structure from r²SCAN+rVV10", "program": "dft", "known_error": "In our tests of HSE06 on 19 crystals without moments, the electronic permittivity was typically 2% from the measured one, and at worst 35% too low."}, "notes": ["The indices and the reflectance, at normal incidence, hold well below the gap and above the vibrations, and the polarisability is by Clausius and Mossotti's relation.", "The structure's stability wasn't tested in HSE06."], "caution": "Some of these results are doubtful; see the notes after them.", "structure": {"cell": {"a": 6.083}, "sites": [["In", "4a", 0, 0, 0], ["As", "4c", 0.25, 0.25, 0.25]], "relaxed_in": "r²SCAN+rVV10", "starting_structure": "a measured one from the Crystallography Open Database"}, "values": {"electronic_permittivity": 11.9, "refractive_index": 3.46, "principal_refractive_indices": [3.456, 3.456, 3.456], "birefringence": 0.0, "reflectance_below_the_gap": 0.304, "electronic_polarisability_Å3_per_formula_unit": 10.5, "electronic_permittivity_tensor": [[11.9, 0, 0], [0, 11.9, 0], [0, 0, 11.9]], "born_charges_e": [{"site": "In", "mean": 2.57}, {"site": "As", "mean": -2.57}]}, "measured": ["The measured electronic permittivity is 12.25, at 300 K (quoted by Skelton et al., arXiv:2005.00277, 2020).", "The measured refractive index is 3.42, for light of 10 μm (quoted by Durvasula and Murarka, GACIAC HB-84-01, 1984).", "An index that is measured with visible or near-infrared light lies above its long-wavelength limit, and the more so the nearer the light is to the gap.", "Measured: electronic permittivity 12.3 (cubic).", "Measured: electronic permittivity 12.25 (300 K).", "Measured: electronic permittivity 12.3 (table mostly at 300 K).", "Measured: refractive index 3.5 (zincblende, 298 K).", "Measured: refractive index 3.44 (long-wavelength electronic limit)."], "ground_state": {"method": "r²SCAN+rVV10", "program": "dft", "energy_above_hull_meV_per_atom": 0, "magnetic_order": "none"}, "notes_on_the_results": {"notes": ["Where the gap without exact exchange is narrow or closed, as it is here, HSE06's electronic permittivity can be far off.", "The remaining notes are on the crystal's structure and ground state.", "In r²SCAN+rVV10, a gap as narrow as this crystal's is often half the real one, or less."]}, "run_times": {"this_property": ["HSE06 single point (2 atoms, 5×5×5 k-mesh): 4 s on 16 vCPUs (AMD EPYC).", "HSE06 DFPT permittivity and Born charges with their ground state (2 atoms, 5×5×5 k-mesh, 8×8×8 k-mesh for the field's response in a reduced basis, 3×3×3 k-mesh for the exact exchange in that response): 38 s on 16 vCPUs (AMD EPYC).", "Together these used 11 vCPU-minutes."]}}